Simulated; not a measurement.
{"formula": "Sc2Mg5Zr", "space_group": "I4/mmm", "property": "relaxed structure and formation energy", "method": {"name": "r²SCAN", "program": "dft", "known_error": "On alloys and other crystals with few anions or none in our tests, it missed measured formation enthalpies by 0.05 eV per atom and volumes by 1.5% on average. Its competing phases and elements may have used any of our builds. Put on one zero, their energies agreed within 0.13 meV per atom in nine of ten, but about one magnetic run in fifty ended in another state."}, "notes": ["A learned potential took the relaxation's first steps, and DFT finished it. No distortion of lower symmetry was looked for, except any that an order of spins or orbitals brings, so the crystal may be unstable against one.", "The hull is built from a list of measured and predicted phases of these elements, in the same method. Most of those were relaxed by a learned potential and then loosely by DFT, which in a few left the potential's cell as it was.", "In our tests the cohesive energies of 22 transition metals missed by 0.4 eV per atom on average, and a compound carries its elements' errors in proportion.", "The states at the Fermi level are averaged over about 0.1 eV.", "A label such as Mg1 counts that element's sites, in the structure's order.", "The formation energy is relative to hcp Sc (ferromagnetic in r²SCAN, unlike the real metal; the moments lower that metal by about 40 meV per Sc atom), hcp Mg and ω-Zr (lower in r²SCAN than its usual form).", "Our list of phases has no other structure of this formula, so none was compared.", "r²SCAN can give a metal moments that are too large, or that the real one lacks, and can choose the wrong order."], "values": {"formation_energy_eV_per_atom": 0.014, "energy_above_hull_meV_per_atom": 59, "cohesive_energy_eV_per_atom": 2.77, "band_gap_eV": 0.0, "states_at_fermi_level_per_eV_per_atom": 0.52, "unenhanced_sommerfeld_coefficient_mJ_per_K2_per_mol_of_atoms": 1.22, "density_g_per_cm3": 2.79, "volume_Å3_per_atom": 22.51, "magnetic_order": "ferromagnetic", "kind_of_order_is_decided_in_this_method": true, "net_moment_μB_per_formula_unit": 1.0, "dimensions_of_bonding": 3, "is_polar": false, "nearest_neighbours_Å": {"Mg–Mg": 3.06, "Mg–Zr": 3.06, "Sc–Mg": 3.1}, "neighbours": {"Sc": "8 Mg at 3.10 Å, 4 Sc at 3.52 Å and 1 Zr at 3.63 Å", "Mg1": "8 Mg at 3.06 Å and 4 Zr at 3.52 Å", "Mg2": "7 Mg (2 at 3.06, 4 at 3.52 and 1 at 3.57 Å), 2 Zr at 3.06 Å and 4 Sc at 3.10 Å", "Zr": "12 Mg (8 at 3.06 and 4 at 3.52 Å) and 2 Sc at 3.63 Å"}, "lowest_mixture_of_other_formulas": [{"formula": "ScMg3", "space_group": "P6_3/mmc", "share_of_atoms": 0.5, "formation_energy_eV_per_atom": -0.033, "structure_is_from": "the Materials Project"}, {"formula": "ScMg2Zr", "space_group": "P4mm", "share_of_atoms": 0.5, "formation_energy_eV_per_atom": -0.057, "structure_is_from": "Alexandria"}], "energy_above_that_mixture_meV_per_atom": 59}, "structure": {"cell": {"a": 4.98, "c": 14.526}, "sites": [["Sc", "4e", 0, 0, 0.2499], ["Mg", "2a", 0, 0, 0], ["Mg", "8g", 0, 0.5, 0.123], ["Zr", "2b", 0, 0, 0.5]], "relaxed_in": "r²SCAN", "before_relaxation": {"source": "a calculated one from the Alexandria database", "space_group": "I4/mmm", "cell": {"a": 4.957, "c": 14.701}, "sites": [["Sc", "4e", 0, 0, 0.2502], ["Mg", "2a", 0, 0, 0], ["Mg", "8g", 0, 0.5, 0.1227], ["Zr", "2b", 0, 0, 0.5]]}}, "run_times": {"relaxation_and_ground_state": ["The learned potential PET-MAD, first guess at the structure, which DFT may not use (8 atoms): 10 s on 4 vCPUs (AMD EPYC).", "r²SCAN single point, 7 runs (8 atoms): from 3 s (243 k-points, light settings) to 30 s (512 k-points, spin-polarised) on 4 vCPUs, summing to 88 s.", "r²SCAN single point, 7 runs (spin-polarised): from 13 s (16 atoms, 128 k-points, light settings) to 72 s (32 atoms, 108 k-points, light settings) on 16 vCPUs, summing to 3.7 min.", "r²SCAN relaxation, 2 runs (spin-polarised): 20 s (8 atoms, 243 k-points, 5 steps) and 93 s (32 atoms, 128 k-points, 4 steps) on 16 vCPUs (Intel Xeon).", "r²SCAN single point (8 atoms, 243 k-points, spin-polarised, light settings): 34 s on 4 vCPUs (AMD EPYC).", "r²SCAN single point, 2 runs (16 atoms, spin-polarised, light settings): 21 s (128 k-points) and 23 s (144 k-points) on 16 vCPUs (Intel Xeon).", "r²SCAN single point with band energies (8 atoms, 512 k-points, bands at 128 k-points, spin-polarised): 12 s on 16 vCPUs (Intel Xeon).", "Together these used 1.9 vCPU-hours."]}}